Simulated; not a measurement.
{"formula": "La3Rh2Ga3", "space_group": "C2/m", "property": "electric field gradients and quadrupole couplings", "method": {"name": "r²SCAN", "program": "dft", "known_error": "In our tests on 74 crystals, 83 quadrupole couplings of various elements lay typically 10% from the measured ones, and within 25% four times in five, though small ones can be far off."}, "notes": ["The gradients are for atoms at rest. Vzz is the tensor's principal value of largest size. A coupling is the size of eQVzz/h, for the isotope's tabulated quadrupole moment Q (Stone, IAEA, INDC(NDS)-0833, 2021). A site's number counts its element's sites in the structure's order."], "caution": "Some of these results are doubtful; see the notes after them.", "values": {"sites": {"La1": {"Vzz_1e21_V_per_m2": 11.0, "asymmetry": 0.14, "isotope": "139La", "quadrupole_coupling_size_MHz": 55.0, "highest_NQR_line_MHz": 11.8}, "La2": {"Vzz_1e21_V_per_m2": 7.9, "asymmetry": 0.21, "isotope": "139La", "quadrupole_coupling_size_MHz": 39.4, "highest_NQR_line_MHz": 8.4}, "Rh": {"Vzz_1e21_V_per_m2": 21.8, "asymmetry": 0.42}, "Ga1": {"Vzz_1e21_V_per_m2": -6.74, "asymmetry": 0.27, "Vzz_axis": "along b", "isotope": "69Ga", "quadrupole_coupling_size_MHz": 27.9, "highest_NQR_line_MHz": 14.1}, "Ga2": {"Vzz_1e21_V_per_m2": -10.9, "asymmetry": 0.81, "Vzz_axis": "along b", "isotope": "69Ga", "quadrupole_coupling_size_MHz": 45.2, "highest_NQR_line_MHz": 24.9}}}, "structure": {"cell": {"a": 16.353, "b": 4.519, "c": 5.19, "beta": 99.94}, "sites": [["La", "2a", 0, 0, 0], ["La", "4i", 0.16, 0, 0.5732], ["Rh", "4i", 0.2103, 0, 0.102], ["Ga", "2d", 0, 0.5, 0.5], ["Ga", "4i", 0.3564, 0, 0.9446]], "relaxed_in": "r²SCAN", "starting_structure": "a calculated one from the Alexandria database"}, "ground_state": {"method": "r²SCAN", "program": "dft", "energy_above_hull_meV_per_atom": 48, "magnetic_order": "none"}, "notes_on_the_results": {"notes": ["By Löwdin's projections, Ga1's p orbital along the axis of Vzz holds 0.84 electrons, and the two across it 0.67 each on average; Ga2's p orbital along the axis of Vzz holds 0.84 electrons, and the two across it 0.69 each on average. These counts move charge from anions to cations, so they compare only between sites with like neighbours, and to about 0.03 electron. In our tests an imbalance of under 0.2 electron followed the gradient poorly.", "At La1, La2 and Rh, a coarser mesh of k-points may change the gradient by up to a quarter, or by 0.04 × 10²¹ V/m² where it is small.", "Where the asymmetry is near 1, Vzz's sign and axis say little."]}, "run_times": {"this_property": ["r²SCAN single point with electric field gradients, 2 runs (8 atoms): 12 s (1,080 k-points) and 26 s (2,304 k-points) on 16 vCPUs (AMD EPYC).", "r²SCAN single point (8 atoms, 540 k-points): 22 s on 16 vCPUs (Intel Xeon).", "Together these used 16 vCPU-minutes."]}}